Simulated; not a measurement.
{"formula": "VNi5Zn2", "space_group": "I4/mmm", "property": "relaxed structure and formation energy", "method": {"name": "r²SCAN", "program": "dft", "known_error": "On alloys and other crystals with few anions or none in our tests, it missed measured formation enthalpies by 0.05 eV per atom and volumes by 1.5% on average. Its competing phases and elements may have used any of our builds. Put on one zero, their energies agreed within 0.13 meV per atom in nine of ten, but about one magnetic run in fifty ended in another state."}, "notes": ["A learned potential took the relaxation's first steps, and DFT finished it. No distortion of lower symmetry was looked for, except any that an order of spins or orbitals brings, so the crystal may be unstable against one.", "The hull is built from a list of measured and predicted phases of these elements, in the same method. Most of those were relaxed by a learned potential and then loosely by DFT, which in a few left the potential's cell as it was.", "In our tests the cohesive energies of 22 transition metals missed by 0.4 eV per atom on average, and a compound carries its elements' errors in proportion.", "The states at the Fermi level are averaged over about 0.1 eV.", "A label such as Ni1 counts that element's sites, in the structure's order.", "The formation energy is relative to bcc V, ferromagnetic fcc Ni and hcp Zn.", "Our list of phases has no other structure of this formula, so none was compared."], "values": {"formation_energy_eV_per_atom": -0.234, "energy_above_hull_meV_per_atom": 4, "cohesive_energy_eV_per_atom": 4.09, "band_gap_eV": 0.0, "states_at_fermi_level_per_eV_per_atom": 0.49, "unenhanced_sommerfeld_coefficient_mJ_per_K2_per_mol_of_atoms": 1.15, "density_g_per_cm3": 8.79, "volume_Å3_per_atom": 11.22, "magnetic_order": "none", "dimensions_of_bonding": 3, "is_polar": false, "nearest_neighbours_Å": {"Ni–Ni": 2.46, "V–Ni": 2.46, "Ni–Zn": 2.51}, "neighbours": {"V": "12 Ni (8 at 2.46 and 4 at 2.55 Å) [cuboctahedron]", "Ni1": "8 Ni at 2.46 Å and 4 V at 2.55 Å [cuboctahedron]", "Ni2": "2 V at 2.46 Å, 6 Ni (2 at 2.46 and 4 at 2.55 Å) and 4 Zn (2 at 2.51 and 2 at 2.56 Å) [cuboctahedron]", "Zn": "8 Ni (4 at 2.51 and 4 at 2.56 Å) and 4 Zn at 2.55 Å [cuboctahedron]"}, "shortest_distances_of_other_pairs_Å": {"V–Zn": 3.5, "V–V": 3.6}, "lowest_mixture_of_other_formulas": [{"formula": "VNi3", "space_group": "I4/mmm", "share_of_atoms": 0.5, "formation_energy_eV_per_atom": -0.223, "structure_is_from": "the Materials Project"}, {"formula": "NiZn", "space_group": "P4/mmm", "share_of_atoms": 0.5, "formation_energy_eV_per_atom": -0.254, "structure_is_from": "the Materials Project"}], "energy_above_that_mixture_meV_per_atom": 4}, "structure": {"cell": {"a": 3.601, "c": 13.844}, "sites": [["V", "2a", 0, 0, 0], ["Ni", "2b", 0, 0, 0.5], ["Ni", "8g", 0, 0.5, 0.1208], ["Zn", "4e", 0, 0, 0.2528]], "relaxed_in": "r²SCAN", "before_relaxation": {"source": "a calculated one from the Alexandria database", "space_group": "I4/mmm", "cell": {"a": 3.644, "c": 14.054}, "sites": [["V", "2a", 0, 0, 0], ["Ni", "2b", 0, 0, 0.5], ["Ni", "8g", 0, 0.5, 0.1204], ["Zn", "4e", 0, 0, 0.2527]]}}, "notes_on_the_results": {"notes": ["The relaxed crystal is itself among the listed phases, one from Alexandria.", "No lower state came from starting with parallel or opposed spins."]}, "run_times": {"relaxation_and_ground_state": ["The learned potential PET-OMat, first guess at the structure, which DFT may not use (8 atoms): 10 s on 4 vCPUs (AMD EPYC).", "r²SCAN single point, 8 runs: from 9 s (8 atoms, 100 k-points, spin-polarised) to 37 s (16 atoms, 256 k-points, spin-polarised, light settings) on 4 vCPUs (AMD EPYC), summing to 2.1 min.", "r²SCAN single point, 2 runs (16 atoms, spin-polarised, light settings): 14 s (256 k-points) and 21 s (288 k-points) on 16 vCPUs (AMD EPYC).", "r²SCAN relaxation (8 atoms, 400 k-points, 6 steps): 19 s on 4 vCPUs (AMD EPYC).", "r²SCAN single point with band energies (8 atoms, 512 k-points, bands at 223 k-points): 19 s on 4 vCPUs (AMD EPYC).", "Together these used 21 vCPU-minutes."]}}